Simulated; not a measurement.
{"formula": "Rb2AgNbS4", "space_group": "Fddd", "property": "point defect", "of": {"defect": "F on S's site"}, "method": {"name": "HSE06 supercell at one k-point, with the atoms held where r²SCAN+rVV10 left them after a search in PBEsol, and corrected for its size", "program": "VASP 6.6.1, with our DFT code for the band gap and the permittivities, and pydefect 0.10.1 for the correction"}, "notes": ["Charges from +1 to −1 were calculated, in a supercell of 48 atoms whose images lie 11.1 Å apart. There, at one mean-value k-point, away from Γ, VASP relaxed twelve defect structures with PBEsol, and then, with r²SCAN+rVV10, the best at each charge that the defect held. A relaxation stops, often at its first step in the second functional, once it is predicted to gain under 4 meV more in the first or 8 meV in the second, and that gain is counted. One that runs out of steps may have up to 50 meV left. The size correction (after Kumagai and Oba) uses a static permittivity of 5.6 to 7.9 by axis.", "Only the nearest neighbours are listed, so longer bonds may be left out.", "The remaining notes are on the crystal's structure and ground state.", "r²SCAN+rVV10 puts Cu's and Ag's filled d levels too high, so such a compound's gap is typically 0.6 to 1.1 eV too narrow, and can close."], "caution": "Some of these results are doubtful; see the notes after them.", "structure": {"origin_choice": 2, "cell": {"a": 5.906, "b": 13.459, "c": 23.266}, "sites": [["Rb", "16g", 0.125, 0.125, 0.4443], ["Ag", "8a", 0.125, 0.125, 0.125], ["Nb", "8b", 0.125, 0.125, 0.625], ["S", "32h", 0.0917, 0.2737, 0.9322]], "relaxed_in": "r²SCAN+rVV10", "starting_structure": "a measured one from the Crystallography Open Database"}, "values": {"host_band_gap_eV": 3.13, "stable_charges": [1, 0, -1], "transition_levels": [{"charges": "+1/0", "above_valence_band_eV": 1.82, "below_conduction_band_eV": 1.31}, {"charges": "0/-1", "above_valence_band_eV": 2.85, "below_conduction_band_eV": 0.28}]}, "ground_state": {"method": "r²SCAN+rVV10", "program": "our DFT code", "energy_above_hull_meV_per_atom": 0, "magnetic_order": "none"}, "notes_on_the_results": {"notes": ["VASP then ran HSE06 on three of the defect's structures and on the perfect cell, with the atoms held. Those are the states that were stable in r²SCAN or might become so, and the hybrid hasn't tested any other charge. The valence-band top is the perfect cell's highest level, moved by r²SCAN's step from its k-point to the true top, and the gap of 3.1 eV is HSE06's by our DFT code.", "As the Fermi level rises through the gap, the defect's charge goes from +1 to 0, then −1. (+1/0) lies 1.82 eV above the valence-band top and 1.31 eV below the conduction-band bottom. (0/−1) lies 2.85 eV above the valence-band top and 0.28 eV below the conduction-band bottom.", "Counting from the valence-band top, the study from r²SCAN+rVV10's energies, in the same gap, has (+1/0) at 1.77 eV; (0/−1) at 2.66 eV.", "At a charge of +1, it has 1 Nb at 1.95 Å, where S had 1 Nb at 2.29 Å and 1 Ag at 2.54 Å (of which 1 Ag is now 3.24 Å away), and lies 0.5 Å off the site. At a charge of 0, with one unpaired electron and 78% of the atoms' spin on one Nb, it has 1 Nb at 2.03 Å and 2 Rb at 2.81 Å, where S had 1 Nb at 2.29 Å and 1 Ag at 2.54 Å (of which 1 Ag is now 3.42 Å away), and lies 0.9 Å off the site. At a charge of −1, it has 1 Nb at 2.09 Å and 2 Rb at 2.67 to 2.71 Å, where S had 1 Nb at 2.29 Å and 1 Ag at 2.54 Å (of which 1 Ag is now 3.27 Å away), and lies 1.2 Å off the site.", "HSE06 often makes so wide a gap too narrow, by a few tenths of an eV or, in the widest, by over 2 eV, so levels may lie further from one edge or both than is given, and one just inside the true gap may be missed."], "on_the_method": {"known_error": "Twenty donors' levels were 0.13 eV from measured ones on average, but the eight deeper than 0.1 eV were 0.3 off and the worst 1.2."}}, "run_times": {"this_property": ["Our DFT code, r²SCAN single point, 2 runs (16 atoms): 11 s (20 k-points) and 24 s (120 k-points) on 4 vCPUs (AMD EPYC).", "Our DFT code, r²SCAN single point with band energies (16 atoms, 20 k-points, bands at 64 k-points): 11 s on 16 vCPUs (AMD EPYC).", "Our DFT code, r²SCAN single point with band energies (16 atoms, 20 k-points, bands at 20 k-points): 22 s on 4 vCPUs (AMD EPYC).", "Our DFT code, HSE06 single point with band energies (16 atoms, 24 k-points, bands at 2 k-points): 3.4 min on 16 vCPUs (AMD EPYC).", "Our DFT code, r²SCAN single point with band energies (16 atoms, 75 k-points, bands at 4 k-points): 19 s on 4 vCPUs (AMD EPYC).", "Our DFT code, r²SCAN DFPT Γ-point phonons, permittivity and Born charges with their ground state (16 atoms, 40 k-points, further k-points of its own for the field's response): 55 s on 16 vCPUs (AMD EPYC).", "pydefect, finite-size charge corrections, 13 runs: 2 to 3 s each on 4 vCPUs, summing to 36 s.", "Its runs, timed or not, include those on the perfect crystal, and the semilocal search for the defect's structures."]}}